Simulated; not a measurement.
{"material": "amorphous SiO₂/largely crystalline HfO₂ with an oxide layer of 75% Ge and 25% Sc", "family": "dipole layers between amorphous silica and largely crystalline hafnia", "design": {"dopant": "Ge", "codopant": "Sc", "share": 25}, "added_cations_1e14_per_cm2": {"Ge": 5.44, "Sc": 1.81}, "method": "Learned potentials made this structure. NEP89 quenched the two films, and PET-MAD relaxed them, and then, with every mass set to 25 u, melted the middle of the stack at 5000 K, held it at 3200 K for 4.5 ps, cooled it to 1400 K in 9 ps and then to 100 K, and relaxed it. r²SCAN at 500 eV (PAW, Γ point, dipole correction) then relaxed it for up to 12 steps, towards 0.12 eV/Å. Atoms tagged 0 stayed where the potentials put them, and those tagged 2 moved as one body. The undoped stacks' and crystalline oxides' values were calculated beforehand in the DFT code, with the same PAW files. A threshold shift is the vacuum step of a blank, which is the same stack with a layer of HfO₂, less this stack's.", "check_against_measurements": "This method missed its check: for six elements, differences between mean shifts were 0.32 V off, where 0.25 was allowed and predicting no change gives 0.44. That supports a large change's direction, and not its size. The other quantities are unchecked. No measured shift was compared for Ge. Measured with Sc alone, in other stacks: −0.05 V for a whole film of its oxide, with fixed charge taken out (Adachi et al., ECS Transactions 11(4), 157, 2007).", "limits": "There is no silicon channel, gate metal or fixed charge, and the layer was put at the interface by hand. The potentials have no explicit long-range electrostatics. PET-MAD's energies favour large dipoles more than r²SCAN's do, so it probably exaggerates differences between layers. The slab's free faces can set its gap. The melt's height is fixed by an assumed volume for each oxide, which the added thickness mostly repeats.", "note": "This is one small glass. Its step scatters from glass to glass by 0.6 to 1.2 V, depending on the layer, so only the mean of many is a prediction. A state's shares are as the DFT code divides it among the atoms, and another division would give other shares.", "zero_of_the_shifts": "The blank only adds HfO₂ to HfO₂, which should shift nothing, yet its vacuum step lies 0.26 ± 0.05 V from that of the stack with no layer, for an unknown cause. So the zero of these shifts is unsure by about that much, and those from the blank were mostly more negative than the measured ones. This layer's mean shift is negative from the blank and positive from the stack with no layer, so the calculation doesn't show which way it moves a threshold.", "threshold_shift_of_all_cells_V": {"mean": -0.176, "standard_error": 0.079, "cells": 125, "mean_from_the_stack_with_no_layer": 0.093}, "r2SCAN": {"vacuum_step_hafnia_less_silica_eV": -1.013, "slab_gap_eV": 3.671, "highest_filled_state_shares": {"O": 0.95, "Si": 0.0, "Hf": 0.05, "Sc": 0.0, "Ge": 0.0}, "lowest_empty_state_shares": {"O": 0.58, "Si": 0.03, "Hf": 0.05, "Sc": 0.06, "Ge": 0.27}, "threshold_shift_V": 0.239, "largest_force_left_eV_per_angstrom": 0.056, "dopants": {"Ge": {"effective_coordination_number": 4.08, "oxygen_bond_angstrom": 1.76, "share_of_its_oxygens_on_Si": 0.32, "share_of_its_oxygens_on_Hf": 0.55}, "Sc": {"effective_coordination_number": 4.92, "oxygen_bond_angstrom": 2.054, "share_of_its_oxygens_on_Si": 0.09, "share_of_its_oxygens_on_Hf": 0.82}}, "Si_O_Si_bridges": 43, "oxygens_on_one_Si": 10, "O_O_bonds": 0}, "structure_from_the_learned_potentials": {"cell_angstrom": [10.5, 10.5, 29.0], "elements": "O O O O O O Si O O O O Si O Si O O O O O O Si Si O O O Si O O Si Si O O Si O O O Si Si O O O Si O Si O Si O O O O O Si Si Si O O Si Si O Si O Si O Si O O O Si O O O Si O O O Hf O O O Hf Hf Hf O O O Hf Hf O O O O O O O O O O O Hf O O Hf O Hf O Hf O O Hf Hf O O Hf O O Hf Hf Hf O O O O O Hf Hf Hf O O O O O O Hf O O O Hf Hf O O Hf Hf O O O O Sc O O O Ge Ge Ge Sc O O O O O O Ge Ge O O O O Ge", "tags": "10001101011011010100010001101011110100110100101110011000110110110010001012112222121121221212222111111221211221212112211222212111121221121112221211111111111111111111111", "positions_angstrom": [[5.158, 4.825, 13.905], [0.661, 9.747, 8.192], [6.392, 0.08, 5.927], [7.056, 6.276, 7.817], [1.753, 3.612, 11.312], [6.613, 5.117, 10.02], [3.548, 4.322, 8.439], [9.163, 2.085, 14.917], [1.014, 5.761, 5.569], [1.396, 9.857, 11.013], [7.259, 9.668, 12.805], [2.032, 4.522, 5.868], [2.197, 0.07, 13.69], [7.118, 9.314, 9.867], [0.21, 8.219, 6.074], [8.377, 2.139, 9.416], [8.786, 9.761, 6.917], [3.408, 5.246, 9.751], [6.623, 9.384, 8.341], [3.448, 2.837, 9.086], [7.683, 5.137, 8.748], [6.322, 0.26, 12.002], [4.848, 4.446, 7.47], [6.923, 8.059, 5.992], [3.56, 4.6, 5.216], [10.465, 5.575, 9.378], [7.189, 7.782, 10.339], [0.083, 6.417, 7.98], [1.503, 10.466, 9.472], [8.781, 2.547, 7.941], [8.489, 10.203, 10.248], [3.144, 5.632, 12.314], [1.215, 9.752, 12.672], [4.182, 7.276, 14.248], [0.452, 0.403, 5.814], [1.437, 5.687, 14.278], [10.4, 6.648, 6.37], [6.131, 1.59, 6.494], [0.125, 3.936, 9.412], [9.677, 6.915, 14.041], [1.228, 3.154, 5.419], [2.35, 5.134, 11.008], [7.602, 1.926, 7.054], [0.953, 1.858, 6.38], [1.057, 6.042, 10.509], [5.069, 4.354, 5.863], [8.901, 5.784, 9.69], [5.89, 10.06, 10.635], [5.462, 6.615, 11.943], [2.431, 1.623, 6.99], [10.278, 2.245, 7.434], [0.602, 2.8, 10.479], [8.61, 1.294, 10.752], [3.51, 1.493, 8.182], [5.62, 2.829, 5.542], [5.017, 1.381, 7.648], [8.243, 6.3, 13.764], [6.811, 6.386, 11.08], [8.871, 6.285, 5.884], [4.463, 6.141, 13.139], [1.036, 1.51, 9.619], [7.275, 6.494, 6.225], [7.954, 6.111, 12.204], [0.776, 7.173, 14.249], [2.263, 4.556, 7.48], [8.531, 4.134, 7.809], [7.338, 1.501, 11.73], [10.399, 9.663, 6.746], [6.222, 5.468, 5.47], [3.064, 0.186, 8.991], [10.208, 10.372, 13.083], [7.186, 9.444, 6.806], [1.989, 6.442, 18.245], [3.853, 10.246, 23.772], [3.953, 6.668, 20.018], [5.554, 8.024, 19.306], [9.09, 2.599, 21.77], [7.35, 7.806, 23.726], [7.356, 10.248, 23.774], [5.601, 3.847, 23.354], [7.347, 0.257, 18.54], [7.352, 1.188, 22.249], [1.314, 9.231, 18.572], [7.47, 6.478, 20.24], [3.851, 2.553, 23.721], [0.112, 8.992, 17.09], [3.856, 6.433, 22.248], [9.103, 0.069, 21.96], [1.242, 8.15, 13.02], [3.85, 4.996, 23.78], [7.149, 7.086, 18.093], [2.096, 2.593, 21.769], [0.356, 4.993, 23.784], [9.098, 7.847, 21.768], [5.605, 0.07, 21.957], [2.397, 1.543, 17.777], [7.536, 1.37, 20.149], [6.861, 3.788, 16.36], [1.954, 2.448, 19.566], [9.75, 7.298, 17.786], [0.245, 1.466, 20.132], [5.605, 9.098, 23.346], [5.598, 2.596, 21.766], [2.312, 1.008, 15.505], [7.351, 4.998, 23.784], [9.134, 2.844, 19.679], [5.733, 9.606, 17.864], [0.346, 2.551, 23.724], [9.1, 3.848, 23.358], [2.178, 7.852, 19.682], [5.604, 5.317, 21.964], [3.79, 1.408, 20.094], [7.353, 6.436, 22.254], [3.283, 9.868, 16.487], [4.573, 7.225, 17.494], [2.106, 9.095, 23.347], [0.356, 6.43, 22.252], [3.995, 0.27, 18.26], [3.032, 4.666, 16.421], [2.112, 7.842, 21.762], [7.345, 2.555, 23.727], [3.86, 7.804, 23.72], [9.104, 5.321, 21.972], [3.734, 5.461, 18.074], [3.852, 1.184, 22.246], [8.795, 7.953, 19.503], [0.232, 6.891, 20.112], [3.819, 9.197, 19.527], [7.175, 9.181, 19.899], [0.361, 7.801, 23.718], [4.21, 1.71, 15.531], [2.104, 5.315, 21.961], [9.104, 9.1, 23.352], [0.126, 4.478, 16.441], [0.413, 0.247, 15.942], [0.354, 10.242, 23.777], [8.83, 3.385, 16.396], [5.406, 3.0, 19.685], [5.627, 4.758, 18.474], [2.101, 0.067, 21.958], [0.352, 1.183, 22.251], [2.102, 3.847, 23.354], [8.684, 1.982, 17.842], [5.605, 7.846, 21.762], [6.55, 2.311, 14.169], [5.631, 1.603, 18.274], [4.434, 8.367, 15.894], [0.472, 3.859, 19.341], [9.027, 9.67, 18.258], [3.51, 3.86, 19.391], [1.616, 4.395, 15.448], [7.291, 9.085, 14.42], [5.362, 1.078, 14.483], [0.19, 5.599, 18.299], [7.308, 3.87, 19.947], [1.641, 2.771, 14.873], [7.176, 7.354, 14.496], [9.906, 2.095, 11.389], [8.644, 9.719, 15.325], [8.055, 4.812, 14.433], [6.444, 3.985, 14.687], [7.246, 5.386, 18.798], [8.77, 4.668, 18.171], [1.003, 7.94, 15.639], [4.996, 0.638, 12.832], [5.863, 9.898, 15.127], [9.73, 0.491, 14.648]]}, "structure_after_r2SCAN": {"cell_angstrom": [10.5, 10.5, 29.0], "elements": "O O O O O O Si O O O O Si O Si O O O O O O Si Si O O O Si O O Si Si O O Si O O O Si Si O O O Si O Si O Si O O O O O Si Si Si O O Si Si O Si O Si O Si O O O Si O O O Si O O O Hf O O O Hf Hf Hf O O O Hf Hf O O O O O O O O O O O Hf O O Hf O Hf O Hf O O Hf Hf O O Hf O O Hf Hf Hf O O O O O Hf Hf Hf O O O O O O Hf O O O Hf Hf O O Hf Hf O O O O Sc O O O Ge Ge Ge Sc O O O O O O Ge Ge O O O O Ge", "tags": "10001101011011010100010001101011110100110100101110011000110110110010001012112222121121221212222111111221211221212112211222212111121221121112221211111111111111111111111", "positions_angstrom": [[4.89, 4.926, 13.85], [0.661, 9.747, 8.192], [6.392, 0.08, 5.927], [7.056, 6.276, 7.817], [1.711, 3.624, 11.31], [6.546, 5.1, 9.957], [3.548, 4.322, 8.439], [8.715, 1.853, 14.784], [1.014, 5.761, 5.569], [1.304, 9.76, 10.943], [7.136, 9.691, 12.789], [2.032, 4.522, 5.868], [1.985, -0.064, 13.587], [7.092, 9.291, 9.869], [0.21, 8.219, 6.074], [8.372, 2.121, 9.408], [8.786, 9.761, 6.917], [3.374, 5.241, 9.753], [6.623, 9.384, 8.341], [3.448, 2.837, 9.086], [7.683, 5.137, 8.748], [6.213, 0.263, 11.942], [4.848, 4.446, 7.47], [6.923, 8.059, 5.992], [3.56, 4.6, 5.216], [10.431, 5.555, 9.359], [7.145, 7.757, 10.348], [0.083, 6.417, 7.98], [1.495, 10.455, 9.461], [8.781, 2.547, 7.941], [8.451, 10.183, 10.26], [2.956, 5.744, 12.294], [1.016, 9.625, 12.574], [4.027, 7.404, 14.15], [0.452, 0.403, 5.814], [1.057, 5.533, 14.123], [10.4, 6.648, 6.37], [6.131, 1.59, 6.494], [0.099, 3.915, 9.407], [9.372, 6.873, 13.966], [1.228, 3.154, 5.419], [2.276, 5.15, 10.98], [7.602, 1.926, 7.054], [0.953, 1.858, 6.38], [1.001, 6.051, 10.474], [5.069, 4.354, 5.863], [8.878, 5.767, 9.702], [5.836, 10.037, 10.578], [5.278, 6.659, 11.831], [2.431, 1.623, 6.99], [10.278, 2.245, 7.434], [0.568, 2.788, 10.493], [8.565, 1.277, 10.754], [3.51, 1.493, 8.182], [5.62, 2.829, 5.542], [5.017, 1.381, 7.648], [7.955, 6.216, 13.744], [6.651, 6.364, 11.028], [8.871, 6.285, 5.884], [4.286, 6.257, 13.064], [1.035, 1.497, 9.649], [7.275, 6.494, 6.225], [7.7, 5.961, 12.192], [0.48, 7.057, 14.144], [2.263, 4.556, 7.48], [8.531, 4.134, 7.809], [7.254, 1.489, 11.685], [10.399, 9.663, 6.746], [6.222, 5.468, 5.47], [3.064, 0.186, 8.991], [10.001, 10.264, 12.94], [7.186, 9.444, 6.806], [1.443, 6.224, 18.089], [3.222, 9.997, 23.593], [3.345, 6.4, 19.876], [5.004, 7.721, 19.204], [8.458, 2.35, 21.592], [6.718, 7.557, 23.548], [6.724, 9.999, 23.596], [4.969, 3.598, 23.176], [6.798, -0.004, 18.384], [6.72, 0.939, 22.071], [0.833, 9.054, 18.39], [6.737, 6.275, 20.047], [3.219, 2.304, 23.543], [-0.38, 8.816, 16.898], [3.224, 6.184, 22.07], [8.471, -0.18, 21.782], [0.983, 8.028, 12.93], [3.218, 4.747, 23.601], [6.686, 6.821, 17.875], [1.464, 2.344, 21.591], [-0.276, 4.744, 23.606], [8.466, 7.598, 21.59], [4.973, -0.179, 21.779], [1.924, 1.344, 17.608], [6.936, 1.131, 19.971], [6.42, 3.622, 16.268], [1.375, 2.209, 19.395], [9.268, 7.104, 17.543], [-0.349, 1.228, 19.952], [4.973, 8.849, 23.168], [4.967, 2.347, 21.588], [1.998, 0.886, 15.378], [6.719, 4.748, 23.605], [8.569, 2.613, 19.515], [5.19, 9.301, 17.7], [-0.286, 2.302, 23.546], [8.468, 3.598, 23.18], [1.606, 7.629, 19.512], [4.972, 5.068, 21.786], [3.19, 1.159, 19.946], [6.721, 6.187, 22.076], [2.923, 9.729, 16.331], [4.065, 6.968, 17.4], [1.474, 8.846, 23.168], [-0.275, 6.181, 22.073], [3.445, 0.006, 18.173], [2.519, 4.419, 16.278], [1.48, 7.593, 21.584], [6.713, 2.305, 23.548], [3.228, 7.554, 23.541], [8.472, 5.072, 21.793], [3.175, 5.224, 17.935], [3.22, 0.935, 22.068], [8.216, 7.688, 19.253], [-0.388, 6.655, 19.911], [3.294, 8.916, 19.422], [6.617, 8.932, 19.724], [-0.271, 7.552, 23.54], [3.87, 1.644, 15.353], [1.472, 5.066, 21.783], [8.472, 8.85, 23.173], [-0.351, 4.266, 16.259], [0.114, 0.108, 15.815], [-0.278, 9.993, 23.599], [8.378, 3.16, 16.258], [4.839, 2.752, 19.517], [5.06, 4.509, 18.306], [1.469, -0.182, 21.78], [-0.28, 0.934, 22.073], [1.47, 3.597, 23.176], [8.148, 1.743, 17.682], [4.973, 7.596, 21.584], [6.16, 2.367, 13.952], [5.06, 1.322, 18.132], [4.213, 8.3, 15.928], [-0.084, 3.616, 19.153], [8.494, 9.428, 18.108], [2.944, 3.612, 19.241], [1.137, 4.197, 15.254], [7.017, 9.015, 14.355], [5.086, 1.047, 14.36], [-0.344, 5.387, 18.11], [6.732, 3.633, 19.776], [1.181, 2.58, 14.668], [6.866, 7.288, 14.411], [9.862, 2.081, 11.39], [8.461, 9.502, 15.214], [7.736, 4.757, 14.462], [6.09, 3.982, 14.606], [6.685, 5.126, 18.61], [8.259, 4.437, 18.057], [0.69, 7.791, 15.552], [4.829, 0.547, 12.71], [5.677, 9.93, 15.102], [9.468, 0.342, 14.5]]}, "run_times": ["melt and quench of 2 cells with the learned potential PET-MAD, 64 runs (167 atoms): 2,068 to 11,118 s each on 4 vCPUs (AMD EPYC, Intel Xeon).", "r²SCAN relaxation, 128 runs (167 atoms): 99 to 1,210 s each on 16 vCPUs (AMD EPYC, Intel Xeon).", "HSE06 single point, 4 runs (167 atoms): 429 to 736 s each on 16 vCPUs (AMD EPYC)."]}